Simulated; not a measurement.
{"formula": "Sb4O5Cl2", "space_group": "P2_1/c", "property": "Mössbauer parameters", "of": {"nucleus": "121Sb"}, "method": {"name": "r²SCAN+rVV10", "program": "dft", "known_error": "In our tests its isomer shifts missed 16 measured ones by 0.5 mm/s on average, and its quadrupole couplings missed 83 measured ones of various elements, three of them Sb's, by 10% in the median."}, "notes": ["The parameters are for atoms at rest. Velocities are for the γ ray of 37.13 keV. The coupling is eQVzz, for the ground level's tabulated quadrupole moment Q of −543 mb (Stone, IAEA, INDC(NDS)-0833, 2021). A site's number counts its element's sites in the structure's order.", "The isomer shift is against InSb, from the density at the nucleus by a straight line that is fitted to the measured shifts of 16 sites. In our tests that line put InSb itself at +0.47 mm/s, and not at zero. How well it ranks similar crystals hasn't been tested.", "Spin–orbit coupling is left out, which can move the gradients at and beside Sb. In our tests it moved some heavy elements' by next to nothing, and Bi's in Bi₂Se₃ by over half.", "The remaining notes are on the crystal's structure and ground state.", "The gap in r²SCAN+rVV10 is typically 20 to 30% too narrow, by our tests.", "With spin–orbit coupling a gap in r²SCAN+rVV10 is usually too narrow, so it needn't be nearer the real one than the gap without."], "values": {"sites": {"Sb1": {"isomer_shift_mm_per_s": -5.43, "quadrupole_coupling_mm_per_s": 16.14, "Vzz_1e21_V_per_m2": -36.8, "asymmetry": 0.38, "Vzz_axis": "at 37° to its shortest bond (to O)"}, "Sb2": {"isomer_shift_mm_per_s": -4.65, "quadrupole_coupling_mm_per_s": 15.17, "Vzz_1e21_V_per_m2": -34.6, "asymmetry": 0.28, "Vzz_axis": "at 50° to its shortest bond (to O)"}}, "mean_isomer_shift_mm_per_s": -5.04}, "structure": {"cell": {"a": 6.246, "b": 5.135, "c": 13.42, "beta": 98.51}, "sites": [["Sb", "4e", 0.1874, 0.223, 0.5536], ["Sb", "4e", 0.2074, 0.6143, 0.8001], ["O", "2a", 0, 0, 0], ["O", "4e", 0.0708, 0.0072, 0.4186], ["O", "4e", 0.0728, 0.1632, 0.2098], ["Cl", "4e", 0.4879, 0.2073, 0.885]], "relaxed_in": "r²SCAN+rVV10", "starting_structure": "a measured one from the Crystallography Open Database"}, "ground_state": {"method": "r²SCAN+rVV10", "program": "dft", "energy_above_hull_meV_per_atom": 0, "magnetic_order": "none"}, "notes_on_the_results": {"notes": ["By Löwdin's projections, Sb1's valence shell holds 1.74 s and 1.84 p electrons, of which the p orbital along the axis of Vzz holds 0.79 electrons, and the two across it 0.53 each on average; Sb2's valence shell holds 1.74 s and 1.87 p electrons, of which the p orbital along the axis of Vzz holds 0.82 electrons, and the two across it 0.53 each on average. These counts move charge from anions to cations, so they compare only between sites with like neighbours, and to about 0.03 electron. In our tests such counts followed large changes of a gradient, but not always those of about 10%. In a few test crystals an s electron was worth about −19 mm/s of shift, and a p electron +1."]}, "run_times": {"this_property": ["r²SCAN+rVV10 single point with electric field gradients (22 atoms, 100 k-points): 16 s on 16 vCPUs (AMD EPYC).", "r²SCAN+rVV10 single point (22 atoms, 100 k-points): 25 s on 16 vCPUs (AMD EPYC).", "Together these used 11 vCPU-minutes."]}}